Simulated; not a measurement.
{"formula": "Sr2LaAl2O7", "space_group": "I4/mmm", "property": "electric field gradients and quadrupole couplings", "method": {"name": "r²SCAN", "program": "dft", "known_error": "In our tests on 74 crystals, none a known magnet or with a U, 83 quadrupole couplings lay typically 10% from the measured ones, but small ones can be far off, and in four salts with nearly degenerate d orbitals Fe's Mössbauer splittings were mostly 1.6 to 3 times too large."}, "notes": ["The gradients are for atoms at rest. Vzz is the tensor's principal value of largest size. A coupling is the size of eQVzz/h, for the isotope's tabulated quadrupole moment Q (Stone, IAEA, INDC(NDS)-0833, 2021). A site's number counts its element's sites in the structure's order.", "The gradients are those of the magnetic state, whose order, uneven filling of the orbitals or slight distortion can give a site a gradient or an asymmetry that the structure's symmetry forbids. Where it makes a site's atoms differ, the largest is given. An NQR line leaves out the hyperfine field of that order, which would split it.", "The remaining notes are on the crystal's structure and ground state.", "r²SCAN can give a metal moments that are too large, or that the real one lacks, and can choose the wrong order."], "caution": "Some of these results are doubtful; see the notes after them.", "structure": {"cell": {"a": 3.793, "c": 20.041}, "sites": [["Sr", "4e", 0, 0, 0.184], ["La", "2a", 0, 0, 0], ["Al", "4e", 0, 0, 0.4031], ["O", "2b", 0, 0, 0.5], ["O", "4e", 0, 0, 0.3088], ["O", "8g", 0, 0.5, 0.0914]], "relaxed_in": "r²SCAN", "starting_structure": "a calculated one, made by putting other elements into a structure from the Materials Project or the Crystallography Open Database and relaxing it with the learned potential PET-OMat"}, "values": {"sites": {"Sr": {"Vzz_1e21_V_per_m2": -2.21, "asymmetry": 0.0, "isotope": "87Sr", "quadrupole_coupling_size_MHz": 16.3, "highest_NQR_line_MHz": 2.71}, "La": {"Vzz_1e21_V_per_m2": -0.92, "asymmetry": 0.0, "isotope": "139La", "quadrupole_coupling_size_MHz": 4.56, "highest_NQR_line_MHz": 0.978}, "Al": {"Vzz_1e21_V_per_m2": -0.23, "asymmetry": 0.0, "Vzz_axis": "along c (towards a neighbouring O)", "isotope": "27Al", "quadrupole_coupling_size_MHz": 0.829, "highest_NQR_line_MHz": 0.249}, "O1": {"Vzz_1e21_V_per_m2": 0.1, "asymmetry": 0.0, "isotope": "17O", "quadrupole_coupling_size_MHz": 0.061, "highest_NQR_line_MHz": 0.018}, "O2": {"Vzz_1e21_V_per_m2": 0.07, "asymmetry": 0.0, "isotope": "17O", "quadrupole_coupling_size_MHz": 0.043, "highest_NQR_line_MHz": 0.013}, "O3": {"Vzz_1e21_V_per_m2": -1.95, "asymmetry": 0.0, "isotope": "17O", "quadrupole_coupling_size_MHz": 1.21, "highest_NQR_line_MHz": 0.363}}}, "ground_state": {"method": "r²SCAN", "program": "dft", "energy_above_hull_meV_per_atom": 36, "magnetic_order": "ferromagnetic", "kind_of_order_is_decided_in_this_method": false}, "notes_on_the_results": {"notes": ["By Löwdin's projections, Al's p orbital along the axis of Vzz holds 0.45 electrons, and the two across it 0.45 each on average. These counts move charge from anions to cations, so they compare only between sites with like neighbours, and to about 0.03 electron. In our tests an imbalance of under 0.2 electron followed the gradient poorly.", "At Sr, La, O1, O2 and O3, a coarser mesh of k-points may change the gradient by up to a quarter, or by 0.04 × 10²¹ V/m² where it is small.", "The remaining notes are on the crystal's structure and ground state.", "The magnetic order is undecided, since the lowest states are too close to rank with confidence.", "The ground state's Fermi level lies about 0.3 eV below a gap of about 4.6 eV, with 1 hole between them for every 12 atoms. The crystal's carriers and moments are those of holes in its anions' p bands. A functional without exact exchange spreads such holes too far, and so can a hybrid on the same symmetric structure. A real crystal would probably trap them, on single anions or in bonds between two, and not be a magnetic metal."]}, "run_times": {"this_property": ["r²SCAN single point with electric field gradients, 2 runs (12 atoms, spin-polarised): 20 s (675 k-points) and 34 s (1,600 k-points) on 16 vCPUs (AMD EPYC).", "r²SCAN single point (12 atoms, 784 k-points, spin-polarised): 25 s on 16 vCPUs (AMD EPYC).", "Together these used 21 vCPU-minutes."]}}